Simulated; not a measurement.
{"formula": "Sr2CrO4Cl", "space_group": "Pbcm", "property": "relaxed structure and formation energy", "method": {"name": "r²SCAN+U (U = 1 eV on Cr)", "program": "dft", "known_error": "On oxides and halides with a U in our tests, it missed measured formation enthalpies by 0.03 eV per atom and volumes by 1% on average. Its competing phases and elements may have used one too. Put on one zero, their energies agreed within 0.13 meV per atom in nine of ten, but about one magnetic run in fifty ended in another state."}, "notes": ["The hull is built from a list of measured and predicted phases of these elements, in the same method. Most of those were relaxed by a learned potential and then loosely by DFT, which in a few left the potential's cell as it was.", "The energies of the metals with a U, and of O₂, F₂ and Cl₂, each have a shift that is fitted to measured formation enthalpies.", "A label such as Sr1 counts that element's sites, in the structure's order.", "The formation energy is relative to fcc Sr (ferromagnetic in r²SCAN, unlike the real metal; the moments lower that metal by about 8 meV per Sr atom), Cr's fitted energy, Cl₂'s fitted energy and O₂'s fitted energy.", "Our list of phases has no other structure of this formula, so none was compared.", "r²SCAN+U can choose the wrong magnetic order, or give one to a crystal that really has none."], "caution": "Some of these results are doubtful; see the notes after them.", "values": {"formation_energy_eV_per_atom": -2.75, "energy_above_hull_meV_per_atom": 0, "band_gap_eV": 0.6, "gap_is_direct": false, "least_direct_gap_eV": 0.61, "density_g_per_cm3": 3.9, "volume_Å3_per_atom": 17.39, "magnetic_order": "ferromagnetic", "kind_of_order_is_decided_in_this_method": false, "net_moment_μB_per_formula_unit": 1.0, "dimensions_of_bonding": 3, "is_polar": false, "nearest_neighbours_Å": {"Cr–O": 1.7, "Sr–O": 2.55, "Sr–Cl": 2.96}, "neighbours": {"Sr1": "6 O (2 at 2.55, 2 at 2.59 and 2 at 2.61 Å) and 2 Cl at 3.06 Å", "Sr2": "6 O (2 at 2.56, 2 at 2.58 and 2 at 2.68 Å) and 2 Cl at 2.96 and 3.13 Å", "Cr": "4 O at 1.70 Å [CrO₄ tetrahedron, angles 105 to 119°]", "Cl": "4 Sr (1 at 2.96, 2 at 3.06 and 1 at 3.13 Å)", "O1": "1 Cr at 1.70 Å and 3 Sr (1 at 2.55, 1 at 2.59 and 1 at 2.68 Å)", "O2": "1 Cr at 1.70 Å and 3 Sr (1 at 2.56, 1 at 2.58 and 1 at 2.61 Å)"}, "shortest_distances_of_other_pairs_Å": {"Sr–Cr": 3.24, "Sr–Sr": 3.9}, "lowest_mixture_of_other_formulas": [{"formula": "Sr5Cr3O12Cl", "space_group": "P6_3", "share_of_atoms": 0.875, "formation_energy_eV_per_atom": -2.71, "structure_is_from": "the Materials Project"}, {"formula": "SrCl2", "space_group": "Fm-3m", "share_of_atoms": 0.125, "formation_energy_eV_per_atom": -2.837, "structure_is_from": "the Materials Project"}], "energy_above_that_mixture_meV_per_atom": -24}, "structure": {"cell": {"a": 6.515, "b": 7.472, "c": 11.429}, "sites": [["Sr", "4c", 0.1216, 0.25, 0], ["Sr", "4d", 0.3651, 0.534, 0.25], ["Cr", "4c", 0.6238, 0.25, 0], ["Cl", "4d", 0.023, 0.8283, 0.25], ["O", "8e", 0.2175, 0.5773, 0.0327], ["O", "8e", 0.4648, 0.2317, 0.6178]], "relaxed_in": "r²SCAN+U (U = 1 eV on Cr)", "before_relaxation": {"source": "a calculated one from the Materials Project", "space_group": "Pbcm", "cell": {"a": 6.609, "b": 7.559, "c": 11.566}, "sites": [["Sr", "4c", 0.1228, 0.25, 0], ["Sr", "4d", 0.3634, 0.5344, 0.25], ["Cr", "4c", 0.6252, 0.25, 0], ["Cl", "4d", 0.0149, 0.8224, 0.25], ["O", "8e", 0.2159, 0.5761, 0.0328], ["O", "8e", 0.4666, 0.2313, 0.6186]]}}, "notes_on_the_results": {"notes": ["DFT reaches this structure both by itself and after a learned potential has taken the relaxation's first steps. No distortion of lower symmetry was looked for, except any that an order of spins or orbitals brings, so the crystal may be unstable against one.", "The lowest orders that were compared lie within 1 meV per magnetic atom of each other, so in this method the crystal would order only below about 10 K, if at all, unless other pairs of spins couple more strongly.", "Through its 2 Cl and 6 O, each Sr shares faces with 2 Sr, edges with 4 Sr and 2 Cr, and corners with 4 Sr and 2 Cr. Through its 4 O, Cr shares edges with 4 Sr, and corners with 4 Sr.", "The relaxed crystal is itself among the listed phases, one from the Materials Project, and the Materials Project or the COD lists a sample in its space group.", "The magnetic order is undecided, since the lowest states are too close to rank with confidence.", "The gap depends on the order: in r²SCAN+U and on the same k-points, another state, with opposed spins and no net moment, has a gap that is 0.07 eV wider.", "Occupations of the d shells' natural orbitals, out of 1 for each spin, with U = 1 eV on Cr: Cr, majority 0.97, 0.44, 0.42, 0.40, 0.39 and minority 0.39, 0.37 × 2, 0.34, 0.26.", "The electrons with a U may settle in several states, and this is the lowest that a search found in this cell.", "The band gap is indirect, from a point near k = (0.5, 0.35, 0) to Γ. Both edges of the gap belong to the majority spin. The least direct gap within one spin lies at the zone-boundary point k = (0.5, 0, 0). Here k is in the reciprocal axes of the conventional cell.", "In our tests on oxides of tetravalent or pentavalent Cr, so narrow a gap in r²SCAN with a U was typically a quarter of HSE06's. So it may be several times too narrow, though the only one that we could set against measurement was too wide."]}, "run_times": {"relaxation_and_ground_state": ["The learned potential PET-OMat, first guess at the structure, which DFT may not use (32 atoms): 8 s on 4 vCPUs (Intel Xeon).", "r²SCAN+U single point, 7 runs (32 atoms): from 27 s (36 k-points, light settings) to 59 s (18 k-points, spin-polarised) on 4 vCPUs (AMD EPYC), summing to 5.1 min.", "r²SCAN+U single point, 31 runs (spin-polarised): from 17 s (32 atoms, 36 k-points, light settings) to 1.8 min (64 atoms, 36 k-points) on 16 vCPUs, summing to 21 min.", "r²SCAN+U search for the lowest filling of the orbitals, 3 runs (32 atoms, 8 k-points, spin-polarised, light settings): 42 s to 7.8 min each on 4 vCPUs (AMD EPYC), summing to 15 min.", "r²SCAN+U relaxation, 2 runs (32 atoms, spin-polarised, 6 steps): 29 s (18 k-points) and 50 s (36 k-points) on 16 vCPUs (AMD EPYC).", "r²SCAN+U single point with band energies, 2 runs (32 atoms, 72 k-points, spin-polarised): 49 s (bands at 24 k-points) and 82 s (bands at 73 k-points) on 16 vCPUs (AMD EPYC).", "Together these used 7.9 vCPU-hours."]}}